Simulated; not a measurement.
{"film": "organosilicate glass (SiCOH) with one methyl group to three Si", "gas": "Cl₂", "method": "Plane-wave PAW DFT in VASP 6.6.1, at Γ, in fixed periodic cells with one neutral molecule or atom of the gas. The learned potential PET-MAD-S 1.6, with D3, proposed the sites and paths, and chose the optimiser's steps. Any structure here was then relaxed on r²SCAN+rVV10's own forces, with a cutoff of 400 eV and VASP's standard PAW datasets for most non-metals. Those settings also gave the vibrations, and leave multiple bonds such as N₂'s about 1% too long. Energies are single points at those structures, with more accurate datasets and a cutoff of 600 eV, in r²SCAN+rVV10, rev-vdW-DF2, PBE0-D3(BJ) and r²SCAN. The last lacks long-range dispersion, and any of them may prefer another site or path than the first's. Spin is assumed to be absent. Energies have no zero-point or thermal term, unless they say so.", "cells": "The film is modelled by 5 periodic cells, with no surface, which were chosen from 12 for a low energy and a wide gap. Each was built from chosen groups, with no dangling bond, by Wooten, Winer and Weaire's bond switching on our own rough springs, at a chosen 1.72 g/cm³, so its chemistry is assumed, and a deposited film has more defects. The learned potential PET-MAD-S 1.6 then relaxed each, with or without a brief anneal, and kept whichever of 60 or more local disturbances lowered it, and r²SCAN+rVV10 relaxed it to zero stress. This case tried 5 of them, with their atoms relaxed again in VASP.", "check_against_measurements": "This case has no verdict of its own. r²SCAN+rVV10's medians, with zero-point energy, were compared with measurements by marks that were set beforehand. For He, Ne, H₂, O₂, Ar and N₂ in plain, melt-quenched amorphous SiO₂ they're 0.07 eV from silica glass's heats of solution on average, and five bind too strongly. That passes the mark of 0.1 eV, but is 64% of their mean size, so it shows little more than that they're small. SiO₂ of ordinary density that was built by bond switching does the same.", "known_errors": "These are in r²SCAN+rVV10, with percentages of the values' mean size. A case's cells scatter by 0.12 eV (33%) on average, as a standard deviation, so a median of five is itself rough. In cells of 22 films, nearly all of light elements, eight k-points, relaxing at the final settings, or single points in a second code (our DFT code) each moved the value by at most 0.006 eV (under 2%) on average, as did eight copies of the cell with one molecule, in the learned potential. A harder search from another seed found a site more than 0.05 eV lower in 1 of 30 cells, by 0.38 eV (57% of that one).", "film_alone": {"atoms_in_a_cell": {"Si": 30, "C": 10, "O": 55, "H": 30}, "density_g_per_cm3": 1.81, "median_gap_at_Γ_eV": {"r²SCAN+rVV10": 6.2, "rev-vdW-DF2": 5.37, "PBE0-D3(BJ)": 8.0, "r²SCAN": 6.34}}, "definitions": "A cell's energy of solution is that of moving one molecule or atom from the vacuum to the lowest site found in that cell, and is negative where it binds. The gas has to stay whole, with no new covalent bond, though it may bind to a metal's ion, and H₂O, NH₃, HF and H₂ to any cation. The potential relaxed it from dozens of starts in each cell, and r²SCAN+rVV10 from the lowest few of those. A real film also has rare sites that cells so small lack, which could hold the first of a gas more tightly. The gas's vibrations are harmonic, with the film held. One whose force constant is negative or under 0.05 eV/Å² is listed as soft, and is raised to that wherever it's used. The film's strain energy is that of its atoms as they stand, with the gas taken away, minus the relaxed film's. Two of the film's atoms count as bonded up to 0.33 Å beyond their covalent radii's sum, but not a metal to a metal, Si or Ge, nor two cations that only share an edge. A bond is listed as broken or made only if their distance also changes by more than 0.5 Å.", "cells_with_a_value": 5, "free_gas_in_r²SCAN+rVV10": {"bonds_Å": [1.98], "wavenumbers_per_cm": [560]}, "median_energy_of_solution_eV": {"r²SCAN+rVV10": -0.51, "rev-vdW-DF2": -0.5, "PBE0-D3(BJ)": -0.49, "r²SCAN": -0.17}, "methods_with_dispersion_agree": {"on_the_sign": true, "spread_eV": 0.02, "as_a_percent_of_r²SCAN+rVV10's": 4}, "r²SCAN+rVV10's_median_with_the_gas's_zero-point_energy_eV": -0.49, "by_cell": {"cell 1": {"energy_above_the_free_gas_eV": {"r²SCAN+rVV10": -0.49, "rev-vdW-DF2": -0.46, "PBE0-D3(BJ)": -0.47, "r²SCAN": -0.13}, "r²SCAN+rVV10": {"zero-point_energy_above_the_free_gas's_eV": 0.02, "gas's_wavenumbers_per_cm": [40, 60, 70, 90, 100, 540], "gas's_bonds_Å": [1.989], "nearest_contacts_Å": "Cl···H 2.69, Cl···H 2.90, Cl···H 2.94, Cl···O 3.11, Cl···H 3.15, Cl···O 3.28", "gas's_Bader_charge": 0.01, "from_its_centre_to_the_untouched_film's_nearest_atom_Å": 2.39, "film's_largest_move_Å": "H 0.41", "film's_strain_energy_eV": 0.03, "film's_bonds_changed": "none", "gas's_atoms_from_its_centre_Å": "Cl 0.50 -0.25 -0.83; Cl -0.50 0.25 0.83", "film's_atoms_within_4_Å_of_that_centre": "H 0.56 2.45 -0.30; H 2.60 -0.78 1.16; H -3.06 0.60 -0.47; O 0.25 -2.99 1.06; H 1.95 1.03 2.66; O -2.17 -1.14 -2.52; C 1.02 3.38 -0.65; C 2.88 -1.84 1.15; H 3.02 -2.13 0.10; Si 1.61 -2.87 1.96; O -2.36 -2.57 1.61; H 2.09 3.22 -0.72"}}, "cell 2": {"energy_above_the_free_gas_eV": {"r²SCAN+rVV10": -0.51, "rev-vdW-DF2": -0.47, "PBE0-D3(BJ)": -0.46, "r²SCAN": -0.17}, "r²SCAN+rVV10": {"zero-point_energy_above_the_free_gas's_eV": 0.02, "gas's_wavenumbers_per_cm": [50, 60, 70, 90, 100, 540], "gas's_bonds_Å": [1.988], "nearest_contacts_Å": "Cl···H 2.73, Cl···H 2.74, Cl···O 2.85, Cl···H 2.92, Cl···H 3.03, Cl···H 3.09", "gas's_Bader_charge": -0.02, "from_its_centre_to_the_untouched_film's_nearest_atom_Å": 2.61, "film's_largest_move_Å": "H 0.38", "film's_strain_energy_eV": 0.03, "film's_bonds_changed": "none", "gas's_atoms_from_its_centre_Å": "Cl 0.82 0.21 -0.53; Cl -0.82 -0.21 0.53", "film's_atoms_within_4_Å_of_that_centre": "H -1.05 1.91 -1.58; H 2.35 -0.32 2.03; H 1.01 -1.15 2.83; H -0.49 3.17 0.75; O -0.03 -3.01 -1.39; O 1.78 -3.03 0.57; H 2.11 -0.54 -2.82; C 2.09 -1.16 2.68; C -1.82 2.47 -2.11; H 0.26 3.68 -0.77; H 3.39 -0.70 -1.58; O -2.19 -1.94 -2.46; H 1.23 3.56 0.71; O -3.00 -1.25 2.04; C 0.25 3.84 0.31"}}, "cell 3": {"energy_above_the_free_gas_eV": {"r²SCAN+rVV10": -0.5, "rev-vdW-DF2": -0.5, "PBE0-D3(BJ)": -0.49, "r²SCAN": -0.18}, "r²SCAN+rVV10": {"zero-point_energy_above_the_free_gas's_eV": 0.02, "gas's_wavenumbers_per_cm": [30, 40, 60, 70, 90, 540], "gas's_bonds_Å": [1.99], "nearest_contacts_Å": "Cl···H 2.91, Cl···O 2.94, Cl···H 3.26, Cl···H 3.43, Cl···O 3.47, Cl···O 3.53", "gas's_Bader_charge": -0.01, "from_its_centre_to_the_untouched_film's_nearest_atom_Å": 2.6, "film's_largest_move_Å": "H 0.16", "film's_strain_energy_eV": 0.01, "film's_bonds_changed": "none", "gas's_atoms_from_its_centre_Å": "Cl 0.63 0.70 0.32; Cl -0.63 -0.70 -0.32", "film's_atoms_within_4_Å_of_that_centre": "H -0.99 -0.17 2.57; H 1.89 -1.96 1.73; O -2.54 2.13 0.96; C -1.94 0.19 2.98; O 2.95 -0.30 -2.06; H -2.74 -0.43 2.55; O 1.45 -2.41 -2.73; O -2.62 -2.62 -1.31; Si -2.26 1.95 2.58"}}, "cell 4": {"energy_above_the_free_gas_eV": {"r²SCAN+rVV10": -0.58, "rev-vdW-DF2": -0.58, "PBE0-D3(BJ)": -0.57, "r²SCAN": -0.24}, "r²SCAN+rVV10": {"zero-point_energy_above_the_free_gas's_eV": 0.02, "gas's_wavenumbers_per_cm": [20, 30, 50, 80, 110, 530], "gas's_bonds_Å": [1.995], "nearest_contacts_Å": "Cl···H 2.78, Cl···O 2.82, Cl···H 2.92, Cl···H 2.97, Cl···O 3.40, Cl···H 3.47", "gas's_Bader_charge": -0.02, "from_its_centre_to_the_untouched_film's_nearest_atom_Å": 2.81, "film's_largest_move_Å": "H 0.13", "film's_strain_energy_eV": 0.01, "film's_bonds_changed": "none", "gas's_atoms_from_its_centre_Å": "Cl 0.18 0.25 0.95; Cl -0.18 -0.25 -0.95", "film's_atoms_within_4_Å_of_that_centre": "H -0.16 -2.47 1.47; H -1.26 2.78 0.82; H 2.14 -0.23 -2.82; H -0.08 -3.67 0.17; O 3.13 1.91 -0.68; C -0.34 -3.52 1.22; O 0.56 0.89 3.67"}}, "cell 5": {"energy_above_the_free_gas_eV": {"r²SCAN+rVV10": -0.54, "rev-vdW-DF2": -0.51, "PBE0-D3(BJ)": -0.5, "r²SCAN": -0.17}, "r²SCAN+rVV10": {"zero-point_energy_above_the_free_gas's_eV": 0.02, "gas's_wavenumbers_per_cm": [30, 60, 60, 70, 80, 550], "gas's_bonds_Å": [1.984], "nearest_contacts_Å": "Cl···H 2.92, Cl···H 2.97, Cl···H 2.97, Cl···H 2.98, Cl···H 3.21, Cl···O 3.29", "gas's_Bader_charge": 0.0, "from_its_centre_to_the_untouched_film's_nearest_atom_Å": 2.51, "film's_largest_move_Å": "H 1.81", "film's_strain_energy_eV": 0.02, "film's_bonds_changed": "none", "gas's_atoms_from_its_centre_Å": "Cl 0.33 -0.87 0.34; Cl -0.33 0.87 -0.34", "film's_atoms_within_4_Å_of_that_centre": "H -1.35 -1.08 -2.26; H 1.68 1.53 1.74; H -2.61 -1.28 0.25; O -1.86 0.31 2.74; H 3.28 -0.70 0.75; H -3.47 0.24 -0.02; O 1.76 -0.37 -3.07; C -3.45 -0.67 0.58; C -0.92 -1.46 -3.19; C 2.19 2.49 1.82; H -0.48 -2.44 -3.00; Si 0.35 -0.33 -3.89; H -1.78 -3.43 0.93"}}}, "run_times": ["r²SCAN+rVV10 relaxation and vibrations of the free gas, in VASP (2 atoms): 328 s on 16 vCPUs (AMD EPYC).", "single points in r²SCAN+rVV10, then rev-vdW-DF2, then r²SCAN, then PBE0-D3(BJ), in VASP, 16 runs (2 to 127 atoms): 321 to 2,097 s each on 16 vCPUs (AMD EPYC, Intel Xeon).", "r²SCAN+rVV10 relaxation of the film alone, in VASP, 10 runs (125 atoms): 247 to 884 s each on 16 vCPUs (AMD EPYC, Intel Xeon).", "the search for sites and paths with the learned potential PET-MAD-S 1.6, 5 runs (127 atoms): 5,487 to 11,037 s each on 16 vCPUs (AMD EPYC).", "r²SCAN+rVV10 relaxation of the gas at a site, in VASP, 20 runs (127 atoms): 130 to 487 s each on 16 vCPUs (AMD EPYC, Intel Xeon).", "r²SCAN+rVV10 search for the saddle at a top, in VASP, 47 runs (127 atoms): 353 to 3,624 s each on 16 vCPUs (AMD EPYC, Intel Xeon).", "r²SCAN+rVV10 relaxations from both sides of the highest top, in VASP, 5 runs (127 atoms): 1,086 to 2,132 s each on 16 vCPUs (AMD EPYC, Intel Xeon).", "single points in r²SCAN+rVV10, in VASP, 10 runs (125 atoms): 257 to 655 s each on 16 vCPUs (AMD EPYC, Intel Xeon).", "r²SCAN+rVV10 vibrations of the gas in the held film, in VASP, 10 runs (127 atoms): 589 to 1,210 s each on 16 vCPUs (AMD EPYC, Intel Xeon)."]}